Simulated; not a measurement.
{"material": "amorphous Si₉₄Mg₆ oxynitride with 73% N", "family": "silicate glasses and oxynitrides", "design": {"base": "Si", "second": "Mg", "second_percent": 6, "third": null, "third_percent": 0, "fourth": null, "fourth_percent": 0, "nitrogen": 73}, "nominal_atomic_percent": {"Mg": 2.48, "N": 42.85, "O": 15.85, "Si": 38.82}, "method": "One cell of this glass, which learned potentials quenched from the melt and DFT then relaxed. One cell's values scatter about the glass's. Springs kept the hot anions from pairing. So fast a quench leaves more disorder than a real glass has, and the composition may really crystallise or unmix. VASP then calculated the cells in r²SCAN+rVV10 at one k-point, without spin. A learned potential proposes how the ions follow a strain or a field, and directions in which it slides are pinned. That can leave one cell's modulus a fifth too high. The moduli are Voigt's averages, an upper bound. Neighbours are counted within 1.32 times the cation's usual distance to its three nearest anions, and their means are over the cations. The mean bond length averages each kind of bond's median. The formation energy is from the elements' crystals and molecules, with no correction. The electrons' responses are plain r²SCAN's. The spectrum is of independent electrons on a finer mesh, with the empty bands raised by HSE06's shift. Tauc's line is fitted where α is 30,000 to 200,000 per cm, and no gap is given where it ends well below the cells' lowest transitions. The index is at 633 nm, from ε∞ in a finite field, with that spectrum's dispersion.", "check_against_measurements": {"summary": "Against measurements on dense films and bulk glasses of oxides and oxynitrides, this method's mean error, and its root-mean-square error in a change, were: density 1% low and 5% (45 cases); Young's modulus 18% low and 21% (29 cases); index 1% high and 3% (34 cases); dielectric constant κ 3% low and 37% (76 cases); Tauc gap 13% low and 23% (31 cases, and 1 with no value). Over amorphous materials of all sorts, they were 1% high and 2% for 50 bond lengths, and 1% high and 13% for 53 coordination numbers. No formation energy or thermal conductivity was compared.", "properties": {"density": {"bar": "met", "least_change_taken_as_resolved": "12%"}, "Young's modulus": {"bar": "missed, with an error in a change of 21% (23% among films), against a bar of 11% and 64% for predicting no change", "least_change_taken_as_resolved": "26%"}, "refractive index": {"bar": "missed, with an error in a change of 4.1% among films, against a bar of 3.5% and 19% for predicting no change", "least_change_taken_as_resolved": "7%"}, "dielectric constant κ": {"bar": "missed, with an error in a change of 37% (45% among films), against a bar of 15% and 90% for predicting no change", "least_change_taken_as_resolved": "45%"}, "Tauc gap": {"bar": "missed, with an error in a change of 23%, against a bar of 9% and 39% for predicting no change", "least_change_taken_as_resolved": "26%"}, "mean bond length": {"bar": "missed, with an error in a change of 2.7% among films, against a bar of 2% and 22% for predicting no change", "least_change_taken_as_resolved": "4%"}, "mean coordination number": {"bar": "missed, with an error in a change of 13% (15% among films), against a bar of 10% and 69% for predicting no change", "least_change_taken_as_resolved": "17%"}}}, "atoms_in_the_cell": {"Mg": 2, "N": 44, "O": 16, "Si": 40}, "density_g_per_cm3": 2.871, "youngs_modulus_gpa": 213.372, "mean_coordination": 4.024, "mean_bond_length_angstrom": 1.734, "formation_energy_ev_per_atom": -1.544, "bulk_modulus_gpa": 140.897, "shear_modulus_gpa": 85.513, "failures": [], "structure_from_the_learned_potential": {"cubic_cell_side_angstrom": 10.574, "positions_angstrom": {"Mg": [[8.148, 5.155, 0.4], [10.054, 3.046, 2.014]], "N": [[10.358, 7.074, 4.58], [0.39, 1.591, 9.209], [2.908, 7.117, 3.244], [4.339, 6.349, 0.758], [5.091, 1.287, 5.616], [2.187, 7.632, 6.027], [1.984, 5.85, 10.357], [3.871, 9.732, 7.243], [9.671, 4.542, 3.259], [1.822, 1.72, 3.188], [8.828, 2.788, 0.075], [3.004, 3.06, 4.823], [6.92, 0.911, 1.072], [10.101, 10.206, 4.685], [5.772, 9.738, 9.574], [2.894, 4.278, 2.024], [2.672, 3.257, 9.728], [10.258, 4.069, 8.195], [0.186, 2.186, 5.752], [7.24, 8.775, 0.813], [4.127, 9.275, 4.541], [1.001, 9.567, 2.484], [8.924, 10.443, 9.917], [4.86, 2.458, 2.618], [0.63, 6.833, 7.676], [1.087, 9.648, 8.124], [6.45, 0.106, 3.744], [6.796, 6.274, 9.946], [7.931, 8.329, 8.413], [4.864, 10.15, 1.906], [0.476, 6.717, 1.915], [8.695, 3.964, 5.859], [0.491, 3.983, 0.501], [9.94, 0.925, 1.923], [3.2, 7.967, 8.956], [5.14, 5.258, 3.18], [9.261, 0.066, 7.258], [6.487, 5.609, 7.315], [7.435, 5.753, 4.717], [4.766, 6.701, 5.36], [9.674, 6.134, 10.009], [8.876, 8.816, 3.075], [2.412, 0.626, 5.947], [6.235, 7.874, 3.226]], "O": [[5.503, 7.728, 7.871], [2.969, 0.813, 8.87], [5.279, 4.069, 5.757], [8.104, 1.439, 5.33], [8.423, 8.359, 5.862], [2.073, 1.074, 0.699], [8.4, 6.496, 2.163], [6.742, 10.108, 6.5], [3.894, 2.722, 7.463], [2.459, 8.266, 0.856], [7.233, 3.379, 3.361], [6.357, 4.384, 1.084], [3.697, 5.23, 7.589], [8.853, 6.144, 7.332], [0.751, 4.892, 5.849], [4.996, 4.247, 9.549]], "Si": [[7.825, 5.35, 6.365], [4.641, 8.913, 8.512], [5.375, 9.36, 3.378], [1.737, 1.859, 4.979], [9.595, 0.866, 5.762], [6.808, 6.91, 8.418], [3.753, 5.823, 2.348], [2.013, 1.687, 9.769], [5.558, 5.388, 10.559], [8.564, 1.164, 0.524], [1.676, 7.972, 2.238], [0.818, 6.536, 5.947], [5.97, 6.43, 4.145], [7.66, 9.226, 9.8], [10.234, 0.073, 8.682], [1.842, 8.036, 7.793], [9.9, 6.201, 3.072], [2.189, 4.265, 0.43], [3.778, 3.885, 8.567], [1.245, 0.626, 1.988], [3.44, 7.682, 4.856], [4.962, 5.5, 6.566], [8.301, 4.316, 4.21], [5.813, 1.017, 2.412], [7.668, 7.981, 2.227], [9.958, 10.094, 2.947], [10.039, 5.83, 8.41], [9.473, 8.548, 4.682], [10.196, 3.129, 9.675], [10.298, 3.733, 6.445], [4.324, 2.784, 5.893], [5.884, 3.86, 2.57], [2.422, 0.018, 7.578], [3.183, 2.886, 3.086], [8.081, 9.371, 7.073], [5.975, 9.993, 0.647], [6.67, 0.679, 5.326], [4.002, 10.497, 5.734], [3.073, 7.146, 10.43], [0.396, 5.862, 0.409]]}}, "structure_relaxed_by_dft": {"cubic_cell_side_angstrom": 10.574, "positions_angstrom": {"Mg": [[8.146, 5.179, 0.412], [10.018, 3.05, 1.983]], "N": [[10.366, 7.071, 4.581], [0.398, 1.592, 9.2], [2.907, 7.123, 3.24], [4.34, 6.348, 0.763], [5.094, 1.29, 5.623], [2.186, 7.623, 6.023], [1.983, 5.854, 10.361], [3.869, 9.726, 7.244], [9.666, 4.538, 3.247], [1.833, 1.707, 3.196], [8.832, 2.782, 0.07], [3.002, 3.058, 4.83], [6.916, 0.915, 1.07], [10.099, 10.208, 4.689], [5.785, 9.716, 9.574], [2.89, 4.28, 2.03], [2.667, 3.262, 9.725], [10.269, 4.071, 8.194], [0.19, 2.184, 5.762], [7.245, 8.777, 0.815], [4.127, 9.273, 4.545], [0.996, 9.571, 2.475], [8.928, 10.437, 9.92], [4.854, 2.461, 2.624], [0.627, 6.827, 7.673], [1.09, 9.64, 8.132], [6.444, 0.11, 3.749], [6.799, 6.28, 9.94], [7.945, 8.321, 8.411], [4.862, 10.154, 1.904], [0.469, 6.725, 1.915], [8.704, 3.97, 5.857], [0.487, 3.991, 0.495], [9.936, 0.923, 1.917], [3.21, 7.957, 8.953], [5.138, 5.259, 3.178], [9.264, 0.062, 7.265], [6.477, 5.604, 7.311], [7.431, 5.75, 4.716], [4.761, 6.7, 5.353], [9.671, 6.145, 10.011], [8.878, 8.814, 3.081], [2.416, 0.625, 5.954], [6.235, 7.877, 3.222]], "O": [[5.521, 7.733, 7.851], [2.976, 0.799, 8.882], [5.276, 4.073, 5.76], [8.11, 1.444, 5.337], [8.433, 8.351, 5.865], [2.069, 1.101, 0.705], [8.396, 6.494, 2.162], [6.744, 10.098, 6.489], [3.875, 2.73, 7.463], [2.454, 8.265, 0.85], [7.231, 3.378, 3.358], [6.362, 4.384, 1.082], [3.685, 5.24, 7.588], [8.833, 6.134, 7.35], [0.76, 4.887, 5.84], [4.991, 4.257, 9.545]], "Si": [[7.815, 5.341, 6.363], [4.649, 8.906, 8.506], [5.372, 9.362, 3.379], [1.738, 1.856, 4.987], [9.599, 0.864, 5.77], [6.82, 6.903, 8.406], [3.75, 5.82, 2.351], [2.018, 1.69, 9.765], [5.561, 5.394, 10.555], [8.559, 1.16, 0.521], [1.673, 7.975, 2.236], [0.819, 6.531, 5.945], [5.97, 6.432, 4.141], [7.666, 9.214, 9.795], [10.236, 0.069, 8.688], [1.849, 8.025, 7.788], [9.904, 6.198, 3.074], [2.188, 4.266, 0.433], [3.77, 3.892, 8.568], [1.242, 0.633, 1.989], [3.438, 7.683, 4.852], [4.953, 5.506, 6.563], [8.303, 4.315, 4.208], [5.812, 1.02, 2.412], [7.67, 7.985, 2.231], [9.951, 10.098, 2.95], [10.036, 5.831, 8.415], [9.481, 8.547, 4.686], [10.196, 3.129, 9.669], [10.302, 3.734, 6.448], [4.323, 2.785, 5.896], [5.879, 3.862, 2.569], [2.424, 0.013, 7.582], [3.177, 2.891, 3.094], [8.084, 9.368, 7.074], [5.973, 9.991, 0.647], [6.672, 0.683, 5.328], [4.006, 10.497, 5.737], [3.078, 7.145, 10.431], [0.393, 5.864, 0.409]]}}, "run_times": ["melt and quench on the learned potential PET-MAD-S 1.6 (with VASP's single points, to correct its pressure), 6 runs (99 to 102 atoms): 6,248 to 6,524 s each on 4 vCPUs (AMD EPYC).", "r²SCAN+rVV10 relaxation in VASP, 6 runs (99 to 102 atoms): 170 to 703 s each on 16 vCPUs (AMD EPYC, Intel Xeon).", "r²SCAN response to a field in VASP, 4 runs (99 to 102 atoms): 433 to 701 s each on 16 vCPUs (AMD EPYC, Intel Xeon).", "r²SCAN+rVV10 force constants in VASP, 4 runs (99 to 102 atoms): 427 to 550 s each on 16 vCPUs (AMD EPYC).", "r²SCAN+rVV10 elastic constants in VASP, 6 runs (99 to 102 atoms): 523 to 985 s each on 16 vCPUs (AMD EPYC, Intel Xeon).", "HSE06 levels in VASP, 4 runs (99 to 102 atoms): 69 to 113 s each on 16 vCPUs (AMD EPYC).", "r²SCAN optical spectrum in VASP, 4 runs (99 to 102 atoms): 324 to 597 s each on 16 vCPUs (AMD EPYC, Intel Xeon)."]}